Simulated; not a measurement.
{"property": "hyperfine couplings of a paramagnetic defect, as ESR and ENDOR would see them", "host": "wurtzite ZnO", "formula": "ZnO", "defect": "Sn on a site of Zn next to a vacancy of Zn", "symbol": "Sn_Zn–v_Zn", "charge": 2, "spin_S": "1", "method": "Every coupling is calculated by DFT, and not measured, in the plane-wave PAW program VASP 6.6.1 (a patched build), with the tensors as in Szász, Hornos, Marsman and Gali (Phys. Rev. B 88, 075202). Each is under its method's name: the screened hybrid HSE06; DD-PBE0, an unscreened hybrid with a share of 1/ε∞ = 0.229 of exact exchange (with ε∞ from r²SCAN in our DFT code); the meta-GGA r²SCAN; or the GGA PBEsol. With less exact exchange a trapped carrier tends to spread further. The cell has 140 sites, on r²SCAN's lattice from our DFT code, with the Γ point alone, a cutoff of 400 eV and the PAW files O, Sn_d_GW and Zn_GW. The starting structure and the spin came from an earlier search over sites, shapes and spins, in r²SCAN and HSE06 in our DFT code. HSE06 relaxed it at that spin, aiming at forces under 0.05 eV/Å. Each method was then made self-consistent at that one structure and spin, from HSE06's orbitals. To show the one k-point's error, which is probably smaller in the hybrids, PBEsol was also run on a 2×2×2 Monkhorst–Pack mesh. The contact term includes VASP's perturbative term for the core's polarisation at O, which VASP finds with a GGA's potential in every method. It leaves out the frozen core's polarisation at Sn and Zn. No zero-field splitting is given, since this method can't give one for spins on heavier atoms or on separate anions. The calculation is scalar-relativistic, with no spin–orbit coupling, and so has no g shift and no orbital term. It has no vibrations either. Nuclear spins, moments and abundances are from EasySpin's table, after Stone (IAEA INDC(NDS)-0658 and 0650). For Zn the quadrupole moment is from Stone's later table (INDC(NDS)-0833).", "lab_check": "For nuclei other than transition-metal guests' own, the method passed its check against 73 measured couplings of 45 centres: HSE06's median error in a coupling's size was 7%, with 65 within 30%. DD-PBE0's was 7%, r²SCAN's 10% and PBEsol's 19%. HSE06's median error in 16 measured quadrupole couplings' sizes was 8%, and 58 of 71 centres had the point group of their source's model. Signs weren't checked, and many of the measured values were read from abstracts or from others' tables. Another 8 measured centres have no finished calculation.", "known_error": "In tests in HSE06 on a few centres, the largest coupling of the atom with the most spin changed by up to 7% in a cell twice as large (5 centres, in SiC, AlN, Si₃N₄ and HfO₂), by up to 3% with a higher cutoff and finer grids (9 centres), and by under 1% when relaxed further (10). In the first two of those tests, weaker couplings changed by up to 11% and 6%. All of those were at the Γ point. For five more centres in smaller cells of InGaZnO₄, In₂O₃ and ZnO, three of them at a mean-value point, the higher cutoff and finer grids changed none by over 4%. In narrower gaps the spin reaches further, and the errors are larger: for Se⁺ in Si, in PBEsol, 512 sites on a mesh changed the nearest Si's coupling by about 20%, and a weaker one by over a factor of two. Each PAW file was tested on a few small radicals or free ions, against all-electron X2C in PySCF in the same functional, with the coupling's operator by our own code. Each isotope below has VASP's error in a for the worst test with s-like spin, and for the worst with pure p or d spin, whose a comes from polarisation alone, where there was such a test. Those errors are percentages of the all-electron HSE06 value, and a positive one lies on the side away from zero. With p or d spin, much of r²SCAN's and PBEsol's difference from HSE06 in a is this error in the core's treatment, so b and the atoms' spins compare the functionals more fairly. The field gradients weren't tested in that way. Quadrupole couplings of B, Zn, Ga, Ge and In may be somewhat off. Searching 61 defects again, with three times the random moves, found a lower state at 7 of their 183 stable charges (4%).", "definitions": "Couplings are for H = S·A·I, with the state's whole spin S, and include the sign of the isotope's magnetic moment. The isotropic part a is the contact term. The axial part b is half of the dipolar principal value of largest size, so an axial tensor has a + 2b along its axis and a − b across it. At g = 2, 28.0 MHz splits a line by 1 mT. Vzz is the electric field gradient's principal value of largest size, and η is |Vxx − Vyy|/|Vzz|. In the methods other than HSE06, b and Vzz are from the principal values whose axes lie nearest to HSE06's. An atom's spin is the net spin, in electrons, of all the space that is nearer to it than to any other atom, so a vacancy's is shared among its neighbours. The parts by angular momentum are those within its PAW sphere, which misses much of a diffuse orbital and can take in some of a neighbour's. Places are in Å from the defect's middle. They and the axes are in the Cartesian frame of the primitive cell below. A small v is a vacancy.", "structure_in_HSE06": {"in_words": "One Sn lies 0.48 Å from a 4-fold site of Zn, with 5 O at 1.93 to 2.33 Å. A 4-fold site of Zn is empty, 2.78 Å from the Sn.", "atoms_as_element_x_y_z_spin": ["Sn -0.77 0.45 1.06 0.00", "O 0.90 -0.51 0.98 0.01", "O -0.93 0.54 -1.26 0.01", "O -0.83 2.42 0.90 0.00", "O -2.51 -0.49 0.90 0.00", "O -0.84 0.49 3.19 0.00", "O 2.63 0.61 -1.76 0.88", "O 0.78 -2.59 -1.77 0.88"]}, "spin_on_all_atoms_by_element": {"HSE06": {"O": 1.96, "Sn": 0.0, "Zn": 0.04}, "DD-PBE0": {"O": 1.96, "Sn": 0.0, "Zn": 0.04}, "r²SCAN": {"O": 1.83, "Sn": 0.0, "Zn": 0.17}, "PBEsol": {"O": 1.71, "Sn": 0.0, "Zn": 0.29}, "PBEsol on the mesh": {"O": 1.73, "Sn": 0.0, "Zn": 0.28}}, "isotopes": {"¹¹⁹Sn": {"I": "1/2", "γ/2π_MHz/T": -15.966, "natural_abundance_percent": 8.59, "tests_on_radicals": {"with s-like spin": {"all_electron_a_in_HSE06_MHz": -4108, "VASP's_error_percent": {"HSE06": -2, "r²SCAN": -3, "PBEsol": 4}}, "with pure p spin": {"all_electron_a_in_HSE06_MHz": -1134, "VASP's_error_percent": {"HSE06": -9, "r²SCAN": -22, "PBEsol": 8}}, "VASP's_error_in_b_in_HSE06_percent": 0}}, "¹⁷O": {"I": "5/2", "γ/2π_MHz/T": -5.774, "Q_barn": -0.0256, "natural_abundance_percent": 0.038, "tests_on_radicals": {"with s-like spin": {"all_electron_a_in_HSE06_MHz": -275, "VASP's_error_percent": {"HSE06": 3, "r²SCAN": 15, "PBEsol": 6}}, "with pure p spin": {"all_electron_a_in_HSE06_MHz": -58.8, "VASP's_error_percent": {"HSE06": 5, "r²SCAN": 69, "PBEsol": 19}}, "VASP's_error_in_b_in_HSE06_percent": 2}}, "⁶⁷Zn": {"I": "5/2", "γ/2π_MHz/T": 2.669, "Q_barn": 0.122, "natural_abundance_percent": 4.1, "tests_on_radicals": {"with s-like spin": {"all_electron_a_in_HSE06_MHz": 577, "VASP's_error_percent": {"HSE06": -2, "r²SCAN": -1, "PBEsol": 0}}, "VASP's_error_in_b_in_HSE06_percent": 3}}}, "about_the_shells": "No symmetry was imposed on the runs. The approximate point group has those of the crystal's operations that keep the nearby atoms within 0.07 Å (0.2 Å in a flexible network, if its bonds match), and the main spins and their couplings within 15%, in HSE06 or on a mesh if one was run. Spins and tensors are averaged over it, since the supercell and its k-point often have less symmetry than the defect. Where they split like nuclei by more than that, the group found is too low. A shell is the nuclei of one element that lie about as far from the defect's middle and whose principal values match within about 5% of the largest, by symmetry or by chance. Its values are their mean, and its place, neighbours and axis are those of one of them. Only the defect's own atoms, those with the most spin and the most strongly coupled are given, and none that lies nearly as close to the defect's image in the next cell. The values are for one frozen structure, whose spin can be gathered on fewer atoms than ESR finds. A real centre that hops or tunnels between like distortions shows their average, and one on another of the host's sites may differ.", "approximate_point_group": "Cs", "shells": [{"nucleus": "¹¹⁹Sn", "count": 1, "role": "the defect's own", "place_Å": "-0.77 0.45 1.06", "from_the_nearest_atom_with_the_most_spin_Å": 4.42, "neighbours": "5 O at 1.93 to 2.33 Å", "spin_on_each_atom": {"HSE06": 0.0, "DD-PBE0": 0.0, "r²SCAN": -0.001, "PBEsol": -0.001, "PBEsol on the mesh": -0.001}, "isotropic_a_MHz": {"HSE06": 6.12, "DD-PBE0": 6.4, "r²SCAN": 14.2, "PBEsol": 12.0, "PBEsol on the mesh": 11.1}, "axial_b_MHz": {"HSE06": -0.22, "DD-PBE0": -0.21, "r²SCAN": -0.14, "PBEsol": -0.15, "PBEsol on the mesh": -0.15}, "principal_values_in_HSE06_MHz": [6.46, 6.21, 5.68], "axis_of_b_in_HSE06": "0.67 -0.39 -0.64"}, {"nucleus": "¹⁷O", "count": 2, "role": "the one with the most spin in HSE06", "place_Å": "2.63 0.61 -1.76", "neighbours": "3 Zn at 2.00 to 2.02 Å", "spin_on_each_atom": {"HSE06": 0.876, "DD-PBE0": 0.864, "r²SCAN": 0.606, "PBEsol": 0.434, "PBEsol on the mesh": 0.47}, "spin_in_its_sphere_in_HSE06": {"s": 0.013, "p": 0.693}, "isotropic_a_MHz": {"HSE06": -26.8, "DD-PBE0": -25.6, "r²SCAN": -36.7, "PBEsol": -8.67, "PBEsol on the mesh": -9.63}, "core's_part_of_a_in_HSE06_MHz": 55.0, "axial_b_MHz": {"HSE06": -63.8, "DD-PBE0": -63.1, "r²SCAN": -44.1, "PBEsol": -28.6, "PBEsol on the mesh": -31.6}, "principal_values_in_HSE06_MHz": [-154, 37.1, 36.9], "axis_of_b_in_HSE06": "0.83 0.45 -0.33", "quadrupole_coupling_eQVzz/h_MHz": {"HSE06": -13.6, "DD-PBE0": -13.4, "r²SCAN": -7.6, "PBEsol": -3.15, "PBEsol on the mesh": -3.92}, "η_in_HSE06": 0.02}, {"nucleus": "⁶⁷Zn", "count": 2, "place_Å": "2.50 -3.30 -1.02", "from_the_nearest_atom_with_the_most_spin_Å": 2.01, "neighbours": "4 O at 1.94 to 2.01 Å", "spin_on_each_atom": {"HSE06": 0.006, "DD-PBE0": 0.007, "r²SCAN": 0.015, "PBEsol": 0.019, "PBEsol on the mesh": 0.02}, "spin_in_its_sphere_in_HSE06": {"s": -0.005, "p": -0.006, "d": 0.017}, "isotropic_a_MHz": {"HSE06": -9.93, "DD-PBE0": -10.0, "r²SCAN": -11.2, "PBEsol": -8.36, "PBEsol on the mesh": -8.54}, "axial_b_MHz": {"HSE06": -0.96, "DD-PBE0": -1.01, "r²SCAN": -1.33, "PBEsol": -1.24, "PBEsol on the mesh": -1.26}, "principal_values_in_HSE06_MHz": [-11.9, -9.24, -8.69], "axis_of_b_in_HSE06": "-0.48 -0.28 0.83", "quadrupole_coupling_eQVzz/h_MHz": {"HSE06": 14.9, "DD-PBE0": 14.9, "r²SCAN": 12.2, "PBEsol": 10.4, "PBEsol on the mesh": 10.7}, "η_in_HSE06": 0.23}, {"nucleus": "⁶⁷Zn", "count": 2, "place_Å": "2.39 2.47 -1.04", "from_the_nearest_atom_with_the_most_spin_Å": 2.0, "neighbours": "4 O at 1.94 to 2.00 Å", "spin_on_each_atom": {"HSE06": 0.006, "DD-PBE0": 0.007, "r²SCAN": 0.013, "PBEsol": 0.018, "PBEsol on the mesh": 0.018}, "spin_in_its_sphere_in_HSE06": {"s": -0.005, "p": -0.007, "d": 0.017}, "isotropic_a_MHz": {"HSE06": -9.71, "DD-PBE0": -9.78, "r²SCAN": -10.5, "PBEsol": -8.1, "PBEsol on the mesh": -8.2}, "axial_b_MHz": {"HSE06": -0.92, "DD-PBE0": -0.97, "r²SCAN": -1.14, "PBEsol": -1.07, "PBEsol on the mesh": -1.11}, "principal_values_in_HSE06_MHz": [-11.6, -9.15, -8.43], "axis_of_b_in_HSE06": "0.45 -0.23 0.86", "quadrupole_coupling_eQVzz/h_MHz": {"HSE06": 13.7, "DD-PBE0": 13.7, "r²SCAN": 10.8, "PBEsol": 8.96, "PBEsol on the mesh": 9.23}, "η_in_HSE06": 0.23}, {"nucleus": "⁶⁷Zn", "count": 2, "place_Å": "2.38 0.49 -3.76", "from_the_nearest_atom_with_the_most_spin_Å": 2.02, "neighbours": "4 O at 1.94 to 2.02 Å", "spin_on_each_atom": {"HSE06": 0.007, "DD-PBE0": 0.008, "r²SCAN": 0.015, "PBEsol": 0.019, "PBEsol on the mesh": 0.02}, "spin_in_its_sphere_in_HSE06": {"s": -0.004, "p": -0.006, "d": 0.017}, "isotropic_a_MHz": {"HSE06": -8.64, "DD-PBE0": -8.69, "r²SCAN": -9.74, "PBEsol": -7.3, "PBEsol on the mesh": -7.65}, "axial_b_MHz": {"HSE06": 1.03, "DD-PBE0": 1.08, "r²SCAN": 1.25, "PBEsol": 1.0, "PBEsol on the mesh": 1.14}, "principal_values_in_HSE06_MHz": [-9.85, -9.49, -6.58], "axis_of_b_in_HSE06": "0.62 0.35 0.70", "quadrupole_coupling_eQVzz/h_MHz": {"HSE06": 15.2, "DD-PBE0": 15.1, "r²SCAN": 10.2, "PBEsol": 7.33, "PBEsol on the mesh": 8.0}, "η_in_HSE06": 0.1}, {"nucleus": "¹⁷O", "count": 2, "place_Å": "5.62 0.50 -1.71", "from_the_nearest_atom_with_the_most_spin_Å": 3.0, "neighbours": "4 Zn at 1.95 to 1.99 Å", "spin_on_each_atom": {"HSE06": 0.035, "DD-PBE0": 0.037, "r²SCAN": 0.056, "PBEsol": 0.054, "PBEsol on the mesh": 0.055}, "spin_in_its_sphere_in_HSE06": {"s": 0.001, "p": 0.033}, "isotropic_a_MHz": {"HSE06": -2.41, "DD-PBE0": -2.28, "r²SCAN": -3.62, "PBEsol": -1.28, "PBEsol on the mesh": -1.41}, "core's_part_of_a_in_HSE06_MHz": 2.73, "axial_b_MHz": {"HSE06": -3.27, "DD-PBE0": -3.44, "r²SCAN": -4.78, "PBEsol": -4.09, "PBEsol on the mesh": -4.22}, "principal_values_in_HSE06_MHz": [-8.95, 0.88, 0.84], "axis_of_b_in_HSE06": "0.99 0.13 -0.07", "quadrupole_coupling_eQVzz/h_MHz": {"HSE06": -0.6, "DD-PBE0": -0.64, "r²SCAN": -0.77, "PBEsol": -0.54, "PBEsol on the mesh": -0.61}, "η_in_HSE06": 0.57}, {"nucleus": "¹⁷O", "count": 2, "place_Å": "4.02 3.29 -1.71", "from_the_nearest_atom_with_the_most_spin_Å": 3.02, "neighbours": "4 Zn at 1.95 to 1.99 Å", "spin_on_each_atom": {"HSE06": 0.031, "DD-PBE0": 0.033, "r²SCAN": 0.043, "PBEsol": 0.042, "PBEsol on the mesh": 0.045}, "spin_in_its_sphere_in_HSE06": {"s": 0.001, "p": 0.029}, "isotropic_a_MHz": {"HSE06": -2.03, "DD-PBE0": -1.92, "r²SCAN": -2.35, "PBEsol": -0.49, "PBEsol on the mesh": -0.84}, "core's_part_of_a_in_HSE06_MHz": 2.4, "axial_b_MHz": {"HSE06": -2.91, "DD-PBE0": -3.06, "r²SCAN": -3.67, "PBEsol": -2.97, "PBEsol on the mesh": -3.31}, "principal_values_in_HSE06_MHz": [-7.84, 0.91, 0.84], "axis_of_b_in_HSE06": "0.62 0.78 -0.06", "quadrupole_coupling_eQVzz/h_MHz": {"HSE06": -0.61, "DD-PBE0": -0.64, "r²SCAN": -0.77, "PBEsol": -0.62, "PBEsol on the mesh": -0.64}, "η_in_HSE06": 0.52}, {"nucleus": "⁶⁷Zn", "count": 2, "place_Å": "5.63 2.35 -1.05", "from_the_nearest_atom_with_the_most_spin_Å": 3.55, "neighbours": "4 O at 1.97 to 1.98 Å", "spin_on_each_atom": {"HSE06": -0.001, "DD-PBE0": -0.001, "r²SCAN": 0.002, "PBEsol": 0.005, "PBEsol on the mesh": 0.005}, "spin_in_its_sphere_in_HSE06": {"p": -0.001, "d": 0.001}, "isotropic_a_MHz": {"HSE06": -0.96, "DD-PBE0": -1.01, "r²SCAN": -2.34, "PBEsol": -2.22, "PBEsol on the mesh": -2.07}, "axial_b_MHz": {"HSE06": 0.06, "DD-PBE0": 0.07, "r²SCAN": 0.19, "PBEsol": 0.2, "PBEsol on the mesh": 0.2}, "principal_values_in_HSE06_MHz": [-1.08, -0.97, -0.83], "quadrupole_coupling_eQVzz/h_MHz": {"HSE06": -1.45, "DD-PBE0": -1.44, "r²SCAN": -0.69, "PBEsol": -0.52, "PBEsol on the mesh": -0.59}, "η_in_HSE06": 0.47}], "agreement_between_methods": {"about": "Each is against HSE06. The overlap is 1 − Σ|s − s′|/Σ(|s| + |s′|) over all atoms, and is 1 where their spins are the same. The counts and the mean are over the shells above that have a principal value of 5 MHz or more in HSE06, and the mean is of the changes' sizes, in the principal value whose axis lies nearest to that of HSE06's largest. DD-PBE0 has nearly HSE06's share of exact exchange in this host, so their agreement is little test.", "DD-PBE0": {"overlap_of_the_atoms'_spins": 0.99, "shells_with_the_same_sign_of_a": "7 of 7", "same_strongest_shell": true, "mean_change_in_the_largest_principal_value_percent": 2}, "r²SCAN": {"overlap_of_the_atoms'_spins": 0.73, "shells_with_the_same_sign_of_a": "7 of 7", "same_strongest_shell": true, "mean_change_in_the_largest_principal_value_percent": 35}, "PBEsol": {"overlap_of_the_atoms'_spins": 0.56, "shells_with_the_same_sign_of_a": "7 of 7", "same_strongest_shell": true, "mean_change_in_the_largest_principal_value_percent": 30}}, "host_crystal": {"space_group": "P6_3mc", "primitive_cell_Å": ["3.2354 0.0000 0.0000", "-1.6177 2.8020 0.0000", "0.0000 0.0000 5.2115"], "supercell_matrix": [[2, 4, -1], [1, -3, -1], [-4, -3, -1]], "nearest_image_Å": 12.4}, "run_times": ["a rough start in PBEsol or PBEsol+U, an HSE06 relaxation, and the couplings in HSE06 and then in the three other methods, and in PBEsol on a mesh, in VASP (139 atoms): 4,215 s on 32 vCPUs (AMD EPYC)."]}